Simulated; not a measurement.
{"formula": "Cu2AuCl6", "space_group": "C2/c", "property": "magnetic ground state among collinear orders", "method": {"name": "r²SCAN+U+rVV10 (U = 3 eV on Cu)", "program": "dft", "known_error": "It can choose the wrong order, or give one to a crystal that really has none, and on three antiferromagnets of divalent Cu in our tests, r²SCAN with a U made the strongest coupling 1.3 to 1.9 times the measured one. Its competing phases and elements may have used any of our builds. Put on one zero, their energies agreed within 0.13 meV per atom in nine of ten, but about one magnetic run in fifty ended in another state."}, "notes": ["The moments are spins alone, and a site's is that within a sphere whose radius is about 0.4 of its atom's shortest bond.", "A label such as Cl1 counts that element's sites, in the structure's order.", "The values with spin–orbit coupling rest on a further run, with no atom moved and the spins started along c. All the others leave it out."], "caution": "Some of these results are doubtful; see the notes after them.", "values": {"magnetic_order": "ferromagnetic", "kind_of_order_is_decided_in_this_method": false, "net_moment_μB_per_formula_unit": 1.0, "magnetisation_T": 0.057, "site_moments_μB": {"Cu": 0.32, "Cl1": 0.03, "Cl3": 0.09}, "spin_polarisation_at_fermi_level_percent": -100, "whole_band_gap_of_the_insulating_spin_eV": 1.23, "with_spin_orbit": {"sizes_of_spin_moments_μB": {"Cu": 0.32}, "net_spin_moment_μB_per_formula_unit": 1.0}, "without_it_on_the_same_k_points": {"sizes_of_spin_moments_μB": {"Cu": 0.32}, "net_spin_moment_μB_per_formula_unit": 1.0}, "list_of_orders": [{"order": "parallel spins", "energy_meV_per_magnetic_atom": 0}, {"order": "spins opposed in none of the Cu–Cu pairs at 3.59 Å, none at 4.03 Å, half at 5.38 Å and half at 5.50 Å", "energy_meV_per_magnetic_atom": 3.4}, {"order": "spins opposed in none of the Cu–Cu pairs at 3.59 Å, all at 4.03 Å, all at 5.38 Å and all at 5.50 Å", "energy_meV_per_magnetic_atom": 7.9}, {"order": "spins opposed in half of the Cu–Cu pairs at 3.59 Å, half at 4.03 Å, half at 5.38 Å and none at 5.50 Å", "energy_meV_per_magnetic_atom": 9.6}, {"order": "spins opposed in all of the Cu–Cu pairs at 3.59 Å, none at 4.03 Å, all at 5.38 Å and none at 5.50 Å", "energy_meV_per_magnetic_atom": 15.3}]}, "structure": {"cell": {"a": 11.442, "b": 10.142, "c": 7.063, "beta": 90.89}, "sites": [["Cu", "8f", 0.1689, 0.0326, 0.1728], ["Au", "4e", 0, 0.3797, 0.25], ["Cl", "8f", 0.1261, 0.4543, 0.8508], ["Cl", "8f", 0.1272, 0.2218, 0.3676], ["Cl", "8f", 0.1282, 0.1165, 0.8902]], "relaxed_in": "r²SCAN+U+rVV10 (U = 3 eV on Cu)", "starting_structure": "a calculated one from the Alexandria database"}, "ground_state": {"method": "r²SCAN+U+rVV10", "program": "dft", "energy_above_hull_meV_per_atom": 68}, "notes_on_the_results": {"notes": ["By their coarse meshes of k-points, the list's energies can be several meV off.", "The polarisation is averaged over about 0.1 eV, and is negative since it favours the minority spin.", "The magnetic order is undecided, since the lowest states are too close to rank with confidence. One of them has opposed spins and no net moment, and the values are for another.", "This is the lowest state found from 13 collinear starts. The list's distances and energies, per Cu, are from rougher runs with fewer k-points, on the structure relaxed from parallel spins. With the full k-points, and relaxed only where that promised a gain, the best other state lies 3.6 meV per Cu higher. The list leaves out further states, from +10.9 up.", "The electrons with a U may settle in several states, and this is the lowest that a search found in this cell.", "It is a half-metal, with its gap in the majority spin.", "The crystal comes out as a metal with its U, which suits insulators: a U favours moments, and an order of charges or orbitals that would open a gap can be missed."]}}